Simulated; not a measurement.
{"formula": "FeAl3Si2", "space_group": "I4cm", "property": "Mössbauer parameters", "of": {"nucleus": "57Fe"}, "method": {"name": "r²SCAN", "program": "dft", "known_error": "In our tests its isomer shifts missed 37 measured ones by 0.07 mm/s on average, and its splittings were typically a quarter off, but far more in FeSi, FeP and FeSe and where d orbitals are nearly degenerate."}, "notes": ["The parameters are for atoms at rest. Velocities are for the γ ray of 14.41 keV. The splitting has the sign of eQVzz, for the excited level's tabulated quadrupole moment Q of +160 mb (Stone, IAEA, INDC(NDS)-0833, 2021).", "The isomer shift is against α-iron, at room temperature, from the density at the nucleus by a straight line that is fitted to the measured shifts of 37 sites.", "The remaining notes are on the crystal's structure and ground state.", "r²SCAN puts the magnetic metals Cr, Fe and Co too low in energy beside many of their compounds, so one that has been made can seem unstable, most of all where that element is among its competing phases."], "caution": "The crystal's structure or ground state is in some doubt; see the notes after the results.", "structure": {"cell": {"a": 6.017, "c": 9.469}, "sites": [["Fe", "4a", 0, 0, 0], ["Al", "4a", 0, 0, 0.2431], ["Al", "8c", 0.1622, 0.6622, 0.3911], ["Si", "8c", 0.1463, 0.6463, 0.0992]], "relaxed_in": "r²SCAN", "starting_structure": "a calculated one from the Alexandria database"}, "values": {"sites": {"Fe": {"isomer_shift_mm_per_s": 0.15, "quadrupole_splitting_mm_per_s": -0.04, "Vzz_1e21_V_per_m2": -0.26, "asymmetry": 0, "Vzz_axis": "along c (towards a neighbouring Al)"}}}, "ground_state": {"method": "r²SCAN", "program": "dft", "energy_above_hull_meV_per_atom": 38, "magnetic_order": "none"}, "notes_on_the_results": {"notes": ["By Löwdin's projections, Fe's d orbitals hold 7.23 electrons, and dxy + dx²−y² − (dxz + dyz)/2 − dz² is −0.07, with z along the axis of Vzz. These counts move charge from anions to cations, so they compare only between sites with like neighbours, and to about 0.03 electron. A positive imbalance makes Vzz more positive, but uneven p orbitals, which aren't counted, often outweigh it.", "The remaining notes are on the crystal's structure and ground state.", "Another structure of this formula, one from the Materials Project in space group Pbcn, lies 22 meV per atom below the crystal."]}, "run_times": {"this_property": ["r²SCAN single point with electric field gradients (12 atoms, 1,152 k-points): 9 s on 16 vCPUs (AMD EPYC).", "r²SCAN single point with electric field gradients (12 atoms, 8×8×8 k-mesh): 17 s on 4 vCPUs (AMD EPYC).", "r²SCAN single point (12 atoms, 8×8×8 k-mesh): 22 s on 4 vCPUs (AMD EPYC).", "Together these used 5.0 vCPU-minutes."]}}